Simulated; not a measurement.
{"formula": "Tb2Sn2O7", "space_group": "Fd-3m", "property": "dielectric response", "method": {"name": "r²SCAN perturbation theory, at 0 K", "program": "our DFT code", "known_error": "In our tests against measurements, in r²SCAN, electronic permittivities of main-group and closed-shell compounds were typically 4% too high (65 crystals), and static ones under 20 were 4% off (85, mostly measured at room temperature); in oxides with 4f in the core, three electronic ones were within 7% and four static ones under 30 were 1 to 22% off."}, "notes": ["The indices and the reflectance, at normal incidence, hold well below the gap and above the vibrations, and the polarisability is by Clausius and Mossotti's relation.", "Tensors have x along a and y in the plane of a and b, and a Born tensor is that of the atom at its site's listed position, with a row for each direction of the field. An element's sites are numbered in the structure's order.", "The listed frequencies are harmonic, at Γ and transverse, with each degenerate set given once. Stability away from Γ wasn't calculated.", "The values leave out spin–orbit coupling.", "The remaining notes are on the crystal's structure and ground state.", "Tb is calculated as trivalent, with its 4f electrons held in the core, so their moment and levels are left out. Its PAW file is pslibrary's, regenerated with an added f projector that was set by agreement with VASP.", "Tb's filled 4f level can really lie above the anions' bands, and narrow the gap greatly.", "The gap in r²SCAN is usually too narrow, unless a real 4f level lies inside it.", "The ground state's values with spin–orbit coupling are our DFT code's without it, plus the changes that VASP finds in r²SCAN, since our DFT code can't add it with our PAW files that hold 4f electrons in the core."], "values": {"static_permittivity": 18.2, "electronic_permittivity": 4.05, "ionic_permittivity": 14.1, "refractive_index": 2.01, "principal_refractive_indices": [2.013, 2.013, 2.013], "birefringence": 0.0, "reflectance_below_the_gap": 0.113, "electronic_polarisability_Å3_per_formula_unit": 17.0, "static_permittivity_tensor": [[18.2, 0, 0], [0, 18.2, 0], [0, 0, 18.2]], "electronic_permittivity_tensor": [[4.05, 0, 0], [0, 4.05, 0], [0, 0, 4.05]], "born_charges_e": [{"site": "Tb", "mean": 3.95, "tensor": [[3.95, 0.08, 0.08], [0.08, 3.95, 0.08], [0.08, 0.08, 3.95]]}, {"site": "Sn", "mean": 4.12, "tensor": [[4.12, -0.22, -0.22], [-0.22, 4.12, -0.22], [-0.22, -0.22, 4.12]]}, {"site": "O1", "mean": -2.67}, {"site": "O2", "mean": -2.25, "tensor": [[-2.17, 0, 0], [0, -2.29, -0.29], [0, -0.29, -2.29]]}], "infrared_active_frequencies_cm-1": [102, 134, 207, 303, 349, 429, 621], "permittivity_that_each_adds": [4.27, 0.87, 3.93, 0.11, 4.2, 0.28, 0.49], "other_optical_frequencies_cm-1": [62, 99, 164, 175, 240, 244, 276, 304, 311, 353, 410, 416, 459, 495, 540, 556, 705, 744], "highest_polar_longitudinal_frequency_cm-1": 695}, "structure": {"origin_choice": 2, "cell": {"a": 10.417}, "sites": [["Tb", "16c", 0, 0, 0], ["Sn", "16d", 0.5, 0.5, 0.5], ["O", "8a", 0.125, 0.125, 0.125], ["O", "48f", 0.4128, 0.125, 0.125]], "relaxed_in": "r²SCAN", "starting_structure": "a calculated one from the Materials Project"}, "ground_state": {"method": "r²SCAN", "program": "our DFT code", "energy_above_hull_meV_per_atom": 0, "magnetic_order_without_4f_moments": "none"}, "notes_on_the_results": {"notes": ["Of the 14.1 that the ions add to the mean permittivity, 4.27 comes from the vibration at 102 cm⁻¹ (kinetic energy 45% Tb, 44% Sn and 11% O), 4.20 from that at 349 cm⁻¹ (73% O and 21% Sn) and 3.93 from that at 207 cm⁻¹ (64% Sn and 31% O). The polar vibrations' mean frequency, weighted by what each adds and taken over inverse squares, is 155 cm⁻¹.", "The lowest optical vibration's kinetic energy is 99% Tb, and the highest one's 100% O.", "The structure's symmetry forbids piezoelectricity."]}, "run_times": {"this_property": ["Our DFT code, r²SCAN DFPT Γ-point phonons, permittivity and Born charges with their ground state (22 atoms, 3×3×3 k-mesh, 4×4×4 k-mesh for the field's response in a reduced basis): 7.2 min on 4 vCPUs (Intel Xeon 6975P-C)."]}}